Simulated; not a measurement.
{"formula": "RbFe2Te3", "space_group": "Cmcm", "property": "core-level shift in X-ray photoemission", "of": {"line": "Rb 3d", "reference": "rubidium, in space group 229"}, "method": {"name": "r²SCAN without spin–orbit coupling, with a core electron taken out of one atom in a supercell of 48 atoms, and the valence electrons relaxed (ΔSCF). Our own script subtracts the reference crystal's result", "program": "VASP 6.6.1, with our DFT code and pydefect 0.10.1 for a charged supercell's images", "known_error": "Our only tests on magnets were ten lines of Fe, Co, Ni, NiO, Co₃Sn₂S₂, CuBi₂O₄ and VN (to which r²SCAN gives moments), of which divalent Cu's lay 1.5 eV below the measured one, and the others from 0.7 below to 0.4 above, while in ionic oxides without moments most lines were about 1 eV too high."}, "notes": ["The hole leaves the supercell charged. The screening part includes a correction of +0.14 eV for its periodic images, with the electrons' permittivity of 8.9 to 14.9 that our DFT code gives in PBEsol+U.", "Counted from the valence band's top, as the known error's measurements of such crystals are too, a shift tells as much of that top as of the atom's charge. Counted from the Fermi level, as most spectra are, the line would lie higher by up to that top's real distance from the conduction band. The top is r²SCAN's, whose error differs between kinds of state, so a small shift between two crystals with unlike tops may be the functional's.", "If the valence band's top is mainly of the p states of Te, spin–orbit coupling would raise it, and the shift with it, by tenths of an eV.", "A positive shift is a higher binding energy than the reference's. The initial-state part is from the level's depth in the ground state, and the screening part is positive where the hole is screened less well than in the reference. Satellites, vibrations and surfaces are left out.", "The level's depth is from the crystal's own cell, and the screening part from two runs of the supercell with the same settings, with the hole and without. There the hole's atom is a species of its own, and the others may have softer PAW files.", "The reference was calculated at its measured structure.", "The remaining notes are on the crystal's structure and ground state.", "r²SCAN's large moments can open a gap in a chalcogenide or pnictide of Fe, Co or Ni that is really a metal, as FeSe is, though a real gap may also be over twice as wide.", "r²SCAN+rVV10 can choose the wrong magnetic order, or give one to a crystal that really has none."], "structure": {"cell": {"a": 9.967, "b": 12.558, "c": 6.022}, "sites": [["Rb", "4c", 0, 0.1577, 0.25], ["Fe", "8e", 0.3636, 0, 0], ["Te", "4c", 0, 0.6305, 0.25], ["Te", "8g", 0.2223, 0.881, 0.25]], "relaxed_in": "r²SCAN+rVV10", "starting_structure": "a calculated one from the Materials Project"}, "values": {"binding_energy_from_the_valence_band_top_eV": 110.46, "binding_energy_shift_eV": -1.54, "initial_state_part_eV": -2.24, "screening_part_eV": 0.7, "counted_from": "the valence band's top", "reference_counted_from": "the Fermi level"}, "ground_state": {"method": "r²SCAN+rVV10", "program": "our DFT code", "energy_above_hull_meV_per_atom": 0, "magnetic_order": "antiferromagnetic"}, "notes_on_the_results": {"notes": ["The spins were started in the crystal's antiferromagnetic order. The reference, rubidium, is calculated with no moments allowed, so any shift includes what the moments themselves do."]}, "run_times": {"this_property": ["Our DFT code, PBEsol+U DFPT permittivity and Born charges with their ground state (24 atoms, 50 k-points, further k-points of its own for the field's response, spin-polarised): 5.2 min on 16 vCPUs (AMD EPYC).", "pydefect, image-charge correction: 3 s on 4 vCPUs (Intel Xeon).", "Its runs, timed or not, include those on its reference."]}}